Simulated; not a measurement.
{"formula": "LiB", "space_group": "P6_3/mmc", "property": "shifts of the vibrations at Γ with pressure", "method": {"name": "harmonic modes at Γ, from force constants by perturbation theory in r²SCAN, in cells with 2% less and more volume, with the shape and atoms relaxed", "program": "The DFT code, with our own scripts for the modes and their slopes", "known_error": "In our only test on a metal, Sb, the slope was nearly twice the measured one, while in 14 insulators without moments, half of 62 measured slopes, all under 10 cm⁻¹ per GPa, were met within 0.4."}, "notes": ["A Grüneisen parameter is −d ln ν/d ln V, and a slope is that times the frequency over the bulk modulus, both at zero pressure and 0 K.", "A line whose frequency is imaginary or zero is given no shift.", "A negative frequency is an imaginary one.", "The k-points can move a metal's low modes far: in our tests a denser mesh raised one by half in one metal, and made a large imaginary one real in another."], "caution": "Some of these results are doubtful; see the notes after them.", "structure": {"cell": {"a": 4.023, "c": 3.1}, "sites": [["Li", "2c", "1/3", "2/3", 0.25], ["B", "2b", 0, 0, 0.25]], "relaxed_in": "r²SCAN", "starting_structure": "a calculated one from the Materials Project"}, "values": {"highest_mode_slope_cm-1_per_GPa": null, "highest_mode_gruneisen_parameter": null, "least_gruneisen_parameter_of_modes_from_50_cm-1": null, "modes": [{"frequency_cm-1": -99, "symmetry": "A2u", "allowed_in": "infrared", "gruneisen_parameter": null, "slope_cm-1_per_GPa": null, "kinetic_energy_and_motion": "Li 61%, B 39%"}, {"frequency_cm-1": 252, "symmetry": "B1g", "allowed_in": "neither Raman nor infrared", "gruneisen_parameter": null, "slope_cm-1_per_GPa": null, "kinetic_energy_and_motion": "Li 100%"}, {"frequency_cm-1": 341, "symmetry": "E2g", "allowed_in": "Raman", "gruneisen_parameter": null, "slope_cm-1_per_GPa": null, "kinetic_energy_and_motion": "Li 69%, B 31%"}, {"frequency_cm-1": 400, "symmetry": "E1u", "allowed_in": "infrared", "gruneisen_parameter": null, "slope_cm-1_per_GPa": null, "kinetic_energy_and_motion": "Li 61%, B 39%"}, {"frequency_cm-1": 558, "symmetry": "E2g", "allowed_in": "Raman", "gruneisen_parameter": null, "slope_cm-1_per_GPa": null, "kinetic_energy_and_motion": "B 69%, Li 31%"}, {"frequency_cm-1": 1403, "symmetry": "B1g", "allowed_in": "neither Raman nor infrared", "gruneisen_parameter": null, "slope_cm-1_per_GPa": null, "kinetic_energy_and_motion": "B 100%; stretches B–B"}], "bulk_modulus_GPa": 59, "percent_change_of_axes_for_1_percent_of_volume": {"a": 0.43, "c": 0.14}}, "measured": ["Measured: bulk modulus 48 GPa."], "ground_state": {"method": "r²SCAN", "program": "dft", "energy_above_hull_meV_per_atom": 31, "magnetic_order": "none"}, "notes_on_the_results": {"notes": ["If it's really a metal, free electrons largely hide the infrared lines.", "An imaginary frequency means that in r²SCAN the crystal would distort along that vibration. Moving the atoms along the vibration at 99i cm⁻¹ would lower the space group to P6_3mc.", "No shift counts as a value, since the structure is unstable as calculated.", "Its harmonic spectrum, by frozen waves, has a mode of 99i cm⁻¹ at Γ, so the crystal may distort at 0 K, and all of this is for the undistorted structure."]}, "run_times": {"this_property": ["r²SCAN relaxation in a fixed cell, 5 runs (4 atoms, 6,069 k-points, 1 step): 5 to 6 s each on 16 vCPUs (Intel Xeon), summing to 27 s.", "r²SCAN DFPT Γ-point phonons with their ground state, 3 runs (4 atoms, 5,376 k-points): 45 to 58 s each on 16 vCPUs (Intel Xeon), summing to 2.5 min.", "Together these used 47 vCPU-minutes."]}}